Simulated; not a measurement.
{"formula": "SiS2", "space_group": "P2_1/c", "property": "relaxed structure and formation energy", "method": {"name": "r²SCAN+rVV10", "program": "dft", "known_error": "On layered crystals in our tests, it missed measured formation enthalpies by 0.08 eV per atom and volumes by 1.9% on average. Its competing phases and elements may have used any of our builds. Put on one zero, their energies agreed within 0.13 meV per atom in nine of ten, but about one magnetic run in fifty ended in another state."}, "notes": ["A learned potential took the relaxation's first steps, and DFT finished it. No distortion of lower symmetry was looked for, except any that an order of spins or orbitals brings, so the crystal may be unstable against one.", "The hull is built from a list of measured and predicted phases of these elements, in the same method. Most of those were relaxed by a learned potential and then loosely by DFT, which in a few left the potential's cell as it was.", "A label such as S1 counts that element's sites, in the structure's order.", "The formation energy is relative to diamond Si and orthorhombic S₈.", "The gap in r²SCAN+rVV10 is typically 20 to 30% too narrow, by our tests."], "structure": {"cell": {"a": 6.192, "b": 7.814, "c": 5.843, "beta": 103.78}, "sites": [["Si", "4e", 0.1223, 0.1352, 0.1171], ["S", "4e", 0.2286, 0.6065, 0.5115], ["S", "4e", 0.2521, 0.1412, 0.4903]], "relaxed_in": "r²SCAN+rVV10", "before_relaxation": {"source": "a calculated one from the Materials Project", "space_group": "P2_1/c", "cell": {"a": 6.424, "b": 7.947, "c": 5.88, "beta": 104.07}, "sites": [["Si", "4e", 0.1166, 0.1355, 0.1126], ["S", "4e", 0.2214, 0.6032, 0.5144], ["S", "4e", 0.2423, 0.1464, 0.4842]]}}, "values": {"formation_energy_eV_per_atom": -0.753, "energy_above_hull_meV_per_atom": 0, "cohesive_energy_eV_per_atom": 4.41, "band_gap_eV": 3.36, "gap_is_direct": false, "least_direct_gap_eV": 3.57, "density_g_per_cm3": 2.23, "volume_Å3_per_atom": 22.88, "magnetic_order": "none", "dimensions_of_bonding": 2, "is_polar": false, "nearest_neighbours_Å": {"Si–S": 2.13}, "neighbours": {"Si": "4 S (1 at 2.13 and 3 at 2.14 Å) [SiS₄ tetrahedron, angles 99 to 118°]", "S1": "2 Si at 2.14 Å (81° apart)", "S2": "2 Si at 2.13 and 2.14 Å (107° apart)"}, "shortest_distances_of_other_pairs_Å": {"Si–Si": 2.77}, "lowest_mixture_of_other_formulas": [{"formula": "SiS", "space_group": "Pmna", "share_of_atoms": 0.667, "formation_energy_eV_per_atom": -0.44, "structure_is_from": "the Materials Project"}, {"formula": "S", "share_of_atoms": 0.333}], "energy_above_that_mixture_meV_per_atom": -460}, "measured": ["Measured on SiS2 (Ibam): cohesive energy 4.21 eV per atom (heats of formation).", "Measured on SiS2 (orthorhombic, Ibam): density 2.02 g/cm³.", "Measured on SiS2 (orthorhombic, Ibam): density 2.04 g/cm³.", "Measured on SiS2 (Ibam): formation enthalpy -250.6 kJ/mol (298 K).", "Measured on SiS2 (Ibam): formation enthalpy -250 kJ/mol (298 K, thermochemical tables).", "Measured on SiS2 (I-42d): volume 21.34 Å³/atom (diffraction)."], "notes_on_the_results": {"notes": ["Through its 4 S, Si shares an edge with 1 Si, and corners with 2 Si (Si–S–Si 107°).", "The strongest bonds, judged by their lengths, form layers, and the shortest contact between those is S–S at 3.76 Å.", "Another structure of this formula, in space group P2_1/c too, lies 3 meV per atom above the crystal, which counts as a tie, and its volume is about 2% larger.", "Another structure of this formula, a measured one (COD 1010272) in space group Ibam, whose strongest bonds, judged by their lengths, form chains, lies 7 meV per atom above the crystal.", "No moments survive from a start with parallel spins.", "The band gap is indirect, from a point near k = (0.39, 0.39, 0.38) to Γ. The least direct gap lies at Γ. Here k is in the reciprocal axes of the conventional cell."]}, "run_times": {"relaxation_and_ground_state": ["r²SCAN+rVV10 single point (12 atoms, 36 k-points, spin-polarised): 15 s on 4 vCPUs (Intel Xeon Platinum 8259CL).", "r²SCAN+rVV10 relaxation, 2 runs (12 atoms): 10 s (36 k-points, 8 steps) and 16 s (150 k-points, 2 steps) on 4 vCPUs.", "r²SCAN+rVV10 single point with band energies, 2 runs (12 atoms, 36 k-points): 6 s (bands at 20 k-points) and 11 s (bands at 109 k-points) on 4 vCPUs (AMD EPYC 9R45).", "Together these used 3.9 vCPU-minutes."]}}